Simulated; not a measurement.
{"formula": "Tl2MnPuCl8", "space_group": "P-1", "property": "magnetic ground state among collinear orders", "method": {"name": "r²SCAN+U (U = 1.7 eV on Mn and 1 eV on Pu)", "program": "dft", "known_error": "On oxides and halides with a U in our tests, it told rightly whether a magnet has a net moment or is an antiferromagnet in 158 of 184, missed measured ordered moments by 0.3 μB on average, and gave an order to 10 of 11 that really have none."}, "notes": ["The moments are spins alone, and a site's is that within a sphere whose radius is about 0.4 of its atom's shortest bond.", "A label such as Cl2 counts that element's sites, in the structure's order.", "The values with spin–orbit coupling rest on a further run, with no atom moved and the spins started along c. All the others leave it out. A small change in an actinide's spin doesn't show that the coupling matters little.", "The moments on plutonium are the spins alone, without the orbital moment, which opposes the spin and is usually as large or larger. The real moments on plutonium, and their order, may be quite different, or they may vanish.", "In our tests on five chlorides and bromides, the gap in r²SCAN with a U was up to 1.5 eV too narrow."], "caution": "Some of these results are doubtful; see the notes after them.", "values": {"magnetic_order": "ferromagnetic", "kind_of_order_is_decided_in_this_method": false, "net_moment_μB_per_formula_unit": 9.0, "magnetisation_T": 0.28, "site_moments_μB": {"Mn": 4.43, "Pu": 3.9, "Cl2": -0.04}, "with_spin_orbit": {"sizes_of_spin_moments_μB": {"Mn": 4.43, "Pu": 3.71}, "net_spin_moment_μB_per_formula_unit": 8.86}, "without_it_on_the_same_k_points": {"sizes_of_spin_moments_μB": {"Mn": 4.43, "Pu": 3.9}, "net_spin_moment_μB_per_formula_unit": 9.0}, "list_of_orders": [{"order": "parallel spins", "energy_meV_per_magnetic_atom": 0}, {"order": "spins opposed in half of the Mn–Pu pairs at 3.98 Å, none of the Mn–Mn pairs at 6.56 Å and all at 8.00 Å", "energy_meV_per_magnetic_atom": 0.3}, {"order": "spins opposed in all of the Mn–Pu pairs at 3.98 Å, all of the Mn–Mn pairs at 6.56 Å and none at 8.00 Å", "energy_meV_per_magnetic_atom": 0.4}, {"order": "Mn opposed to Pu (spins opposed in all of the Mn–Pu pairs at 3.98 Å, none of the Mn–Mn pairs at 6.56 Å and none at 8.00 Å)", "energy_meV_per_magnetic_atom": 1.3}]}, "structure": {"cell": {"a": 6.563, "b": 7.959, "c": 7.999, "alpha": 77.46, "beta": 71.17, "gamma": 74.02}, "sites": [["Tl", "2i", 0.3731, 0.8338, 0.3668], ["Mn", "1a", 0, 0, 0], ["Pu", "1c", 0, 0.5, 0], ["Cl", "2i", 0.1849, 0.0411, 0.6824], ["Cl", "2i", 0.215, 0.5224, 0.6669], ["Cl", "2i", 0.2477, 0.1797, 0.06], ["Cl", "2i", 0.253, 0.682, 0.0436]], "relaxed_in": "r²SCAN+U (U = 1.7 eV on Mn and 1 eV on Pu)", "starting_structure": "a calculated one from the Alexandria database"}, "ground_state": {"method": "r²SCAN+U", "program": "dft", "energy_above_hull_meV_per_atom": 38}, "notes_on_the_results": {"notes": ["By their coarse meshes of k-points, the list's energies can be several meV off.", "The crystal's relaxation moved far from the starting structure.", "The crystal's relaxation began in space group P2/m with 12 atoms in the primitive cell, and didn't keep that symmetry.", "The magnetic order is undecided, since the lowest states are too close to rank with confidence. One of them has opposed spins and no net moment, and the values are for another.", "This is the lowest state found from 17 collinear starts. The list's distances and energies, per Mn or Pu atom, are from rougher runs with fewer k-points, on the structure relaxed from parallel spins. With the two compared states relaxed and with the full k-points, the best other state (spins opposed in all of the Mn–Pu pairs at 3.98 Å, all of Mn–Mn at 6.56 Å and none at 8.00 Å) lies 0.3 meV per Mn or Pu atom higher. The gap depends on the order: in r²SCAN+U and on the same k-points, another state, with opposed spins and no net moment, has a gap that is 0.09 eV wider. The list leaves out further states, from +0.4 up.", "The electrons with a U may settle in several states, and this is the lowest that a search found in this cell. The orbitals with a U have less symmetry than the starting structure, and the atoms were free to follow. An order of f orbitals can distort a crystal far more here than it really does."]}}